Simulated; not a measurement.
{"formula": "Sc2MgZrN", "space_group": "P4/mmm", "property": "optical response and colour of a metal", "method": {"name": "r²SCAN", "program": "dft", "known_error": "In our tests on 21 metals, its reflectance near 633 nm missed the measured one by 4 percentage points in the median, but by 19 to 28 in copper, TiN and AuAl₂, and in an earlier test by 38 in VN."}, "notes": ["The spectrum is that of independent particles, without local fields or spin–orbit coupling. The free electrons' damping isn't calculated, but taken as 0.1 eV. The transitions between bands are smeared by 0.1 eV, and their lifetimes, which would smooth peaks and dips, are left out.", "A reflectance is a flat surface's at normal incidence, and the colour is that of its mirror reflection in daylight. They and ε are means over polarisations. The film is free-standing and has that mean ε, and the sunlight is AM1.5G. The sphere is far smaller than the wavelength, and a value for a range is a mean over photon energy. The dip is the lowest clear local minimum from 390 to 750 nm, and its place is only rough.", "The lowest plasmon is taken as the first energy at which ε₁ rises through zero with an ε₂ under 2, or under 5 if that zero is sharp. The strongest peak of energy loss can lie far higher."], "structure": {"cell": {"a": 4.488, "c": 4.538}, "sites": [["Sc", "2e", 0, 0.5, 0.5], ["Mg", "1a", 0, 0, 0], ["Zr", "1c", 0.5, 0.5, 0], ["N", "1d", 0.5, 0.5, 0.5]], "relaxed_in": "r²SCAN", "starting_structure": "a calculated one from the Alexandria database"}, "values": {"unscreened_plasma_energy_of_free_electrons_eV": 3.07, "least_unscreened_plasma_energy_over_polarisations_eV": 2.7, "polarisation_of_plasmon_and_onset": "along c", "lowest_plasmon_eV": 7.72, "interband_onset_eV": null, "reflectance_percent": {"450 nm": 45, "550 nm": 46, "633 nm": 47, "650 nm": 48}, "permittivity_at_633_nm": {"ε1": 2.1, "ε2": 15}, "dip_in_reflectance": {"wavelength_nm": 580, "reflectance_percent": 41}, "interband_ε2": {"0.5 eV": 7.8, "0.75 eV": 20, "1 eV": 22, "1.25 eV": 24, "1.5 eV": 19, "2 eV": 14, "3 eV": 11, "5 eV": 6.9}, "colour_CIELAB": {"L*": 74, "a*": -5, "b*": 0, "C*": 5}, "sunlight_absorbed_by_an_opaque_piece_percent": 51, "daylight_through_a_10_nm_film_percent": 28, "width_of_hyperbolic_range_eV": 0.0, "absorption_of_a_small_sphere_in_water_um2_per_um3": {"400 to 700 nm": 17, "700 to 1350 nm": 6.0}, "mean_interband_ε2_from_800_to_2500_nm": 20}, "ground_state": {"method": "r²SCAN", "program": "dft", "energy_above_hull_meV_per_atom": 28, "magnetic_order": "none"}, "notes_on_the_results": {"notes": ["The free electrons' plasma energy is 3.07 eV (2.7 across c and 3.7 along c). The plasmon is given for light polarised along c, where the crystal conducts best. That polarisation's ε₁ first rises through zero at 0.65 eV, but with an ε₂ of 11 that is too damped to count as a plasmon. The lowest zero that is sharp, or has little loss, is the plasmon at 7.72 eV. By axis, the lowest plasmons are: none under 8 eV (a zero at 0.47 eV is too damped) across c and 7.72 eV (a zero at 0.65 eV is too damped) along c.", "Up to 8 eV, the mean ε₂ of the transitions between bands has local peaks of 25 at 1.2 eV, 19 at 2.4 eV and 7.2 at 4.9 eV. For light polarised along c, the ε₂ of the transitions between bands is already over 1 at 0.3 eV, the lowest energy that is looked at, so no onset is given. A clear window, in which it stays under 1 just above the plasmon, is looked for only where the plasmon lies under 5 eV.", "At 633 nm, depending on the polarisation, it reflects 45% across c and 49% along c, a contrast of 4 points.", "Between 0.5 and 5 eV, a small sphere of it in water absorbs with its most prominent peak at 4.07 eV, where its cross-section for each volume is 67 μm² per μm³ and ε is −1.1 + 5.1i for the polarisation that absorbs most. The sphere's plasmon needs ε₁ near −3.5 and a small ε₂.", "From 4.92 eV to 5.86 eV, ε₁ is negative for one polarisation and positive for another, and that is the widest of several such stretches. But to count as hyperbolic it has to be larger in size than ε₂ in both, and no such range is 0.05 eV wide. Within that stretch it comes nearest at 5.16 eV, where ε is −1.1 + 6.7i across c and 2.4 + 5.6i along c."]}, "run_times": {"this_property": ["r²SCAN single point with independent-particle optics (5 atoms, 640 k-points, 320-point k-mesh for the optics, 69 bands, k·p interpolation between the k-points): 35 s on 4 vCPUs (AMD EPYC)."]}}